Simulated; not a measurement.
{"formula": "Ni2IrPt2", "space_group": "R-3m", "property": "magnetic moments under pressure", "method": {"name": "r²SCAN, from cells of slightly less and more volume with the shape and atoms relaxed, at 0 K", "program": "dft", "known_error": "In our tests of r²SCAN on three strongly magnetic metals, the net moment's fall with pressure was within 12% of the measured one in two of them, but three times too small in YFe₂, and in 29 crystals whose d ln m/d ln V was 1 or more, another meta-GGA found no magnetic order in half, and typically differed by a factor of two in the rest."}, "notes": ["The values leave out spin–orbit coupling.", "The remaining notes are on the crystal's structure and ground state.", "r²SCAN can give a metal moments that are too large, or that the real one lacks, and can choose the wrong order."], "structure": {"cell": {"a": 2.69, "c": 32.372}, "sites": [["Ni", "6c", 0, 0, 0.397], ["Ir", "3a", 0, 0, 0], ["Pt", "6c", 0, 0, 0.1291]], "relaxed_in": "r²SCAN", "starting_structure": "a calculated one from the Alexandria database"}, "values": {"log_moment_slope_with_log_volume": 0.64, "hydrostatic_bulk_modulus_GPa": 257}, "ground_state": {"method": "r²SCAN", "program": "dft", "energy_above_hull_meV_per_atom": 104, "magnetic_order": "ferromagnetic"}, "notes_on_the_results": {"notes": ["With 2% less and more volume (steps of 0.02 in ln V), and the shape and atoms relaxed, in the same magnetic order, the pressure changes by +5.41 and −4.87 GPa, which is a bulk modulus of 257 GPa. Each 1% of volume changes a by 0.29% and c by 0.42%.", "The integral of the spin density's size, which is 0.69 μB per atom, changes by −1.37% when squeezed and by +1.21% when stretched, so d ln m/d ln V is 0.64. The net moment changes by −0.033 and +0.028 μB per formula unit."]}, "run_times": {"this_property": ["r²SCAN relaxation in a fixed cell, 5 runs (5 atoms, 1,568 k-points, spin-polarised): from 13 s to 30 s (both of those: 3 steps) on 16 vCPUs, summing to 1.9 min."]}}